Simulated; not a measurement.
{"formula": "C8H7BF4O2Si", "space_group": "P-1", "property": "Bader charges", "method": {"name": "r²SCAN+rVV10, with Bader's analysis of the density", "program": "our DFT code", "known_error": "In our tests on over 100 crystals, our DFT code's and VASP's mean charges of an element differed by 0.01 e in the median, and by about 0.3 e at most, in perchlorates, where our DFT code's match a calculation with all the electrons."}, "notes": ["Sites are numbered by element in the order of the structure's list, and are given only where an element's atoms differ by 0.05 e or more.", "A Bader charge is not an oxidation state: in a salt it's usually smaller, and in an alloy it also counts how the atoms share the space.", "Our own script averages the atoms' charges, and gives any maximum of the density on a bond between two like atoms of a non-metal or metalloid to those atoms.", "The remaining notes are on the crystal's structure and ground state.", "In a crystal of molecules, the gap in r²SCAN+rVV10 was typically 35 to 45% narrower than by G₀W₀ in our tests."], "values": {"mean_charges_e": {"H": 0.13, "Si": 3.02, "B": 2.31, "C": -0.06, "O": -1.54, "F": -0.67}, "charges_of_unlike_sites_e": {"H1": 0.05, "H2": 0.06, "H3": 0.04, "H4": 0.06, "H5": 0.03, "H6": 0.07, "H7": 0.64, "C1": -0.84, "C2": 0.63, "C3": 0.56, "C4": 0.61, "C5": -0.6, "C6": 0.55, "C7": -0.57, "C8": -0.84, "O1": -1.63, "O2": -1.45}, "mean_basin_volumes_Å3": {"H": 6.2, "Si": 4.3, "B": 2.1, "C": 10.7, "O": 18.8, "F": 16.0}}, "structure": {"cell": {"a": 6.896, "b": 8.09, "c": 9.131, "alpha": 84.35, "beta": 88.15, "gamma": 83.45}, "sites": [["H", "2i", -0.0176, 0.2218, 0.0972], ["H", "2i", 0.0356, 0.0263, 0.202], ["H", "2i", 0.1468, 0.0629, 0.0272], ["H", "2i", 0.3592, 0.9119, 0.7197], ["H", "2i", 0.4285, 0.9951, 0.8801], ["H", "2i", 0.4877, 0.9243, 0.2931], ["H", "2i", 0.4978, 0.6467, 0.0494], ["Si", "2i", 0.3051, 0.1958, 0.2134], ["B", "2i", 0.3706, 0.5064, 0.1997], ["C", "2i", 0.0976, 0.1211, 0.1267], ["C", "2i", 0.1697, 0.3399, 0.6407], ["C", "2i", 0.1853, 0.2399, 0.5247], ["C", "2i", 0.2151, 0.5033, 0.6164], ["C", "2i", 0.2477, 0.2995, 0.3869], ["C", "2i", 0.2737, 0.5658, 0.477], ["C", "2i", 0.2927, 0.4664, 0.3614], ["C", "2i", 0.4783, 0.9611, 0.7711], ["O", "2i", 0.3724, 0.3707, 0.1175], ["O", "2i", 0.4359, 0.6514, 0.1474], ["F", "2i", 0.1096, 0.2827, 0.774], ["F", "2i", 0.1373, 0.0835, 0.5511], ["F", "2i", 0.2018, 0.5992, 0.7279], ["F", "2i", 0.3126, 0.7253, 0.4601]], "relaxed_in": "r²SCAN+rVV10", "starting_structure": "a measured one from the Crystallography Open Database"}, "ground_state": {"method": "r²SCAN+rVV10", "program": "our DFT code", "energy_above_hull_meV_per_atom": 436, "magnetic_order": "none"}, "notes_on_the_results": {"notes": ["The basins leave out 6% of the cell, where the density is under 0.001 electrons per bohr³.", "The remaining notes are on the crystal's structure and ground state.", "Its volume ends 6% smaller than in the measured structure from which it began. The calculation leaves out thermal and zero-point expansion."]}, "run_times": {"this_property": ["Our DFT code, r²SCAN+rVV10 single point with Bader charges (46 atoms, 80 k-points): 29 s on 16 vCPUs (AMD EPYC)."]}}